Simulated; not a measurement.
{"material": "amorphous Ge₂₆Si₁₈Se₃₇Te₁₉", "nominal_atomic_percent": {"Ge": 26.0, "Se": 37.0, "Si": 18.0, "Te": 19.0}, "how_its_cells_were_made": "A learned potential (a NEP) cooled 6 melts of about 100 atoms (starting temperature 1200 K) at 0.7 K/ps, under 0.3 GPa, and another, PET-MAD, annealed them. VASP, in r²SCAN+rVV10 without spin, then relaxed each glass's atoms and volume at 0 K. The melts were cooled under a load, which was chosen to bring six trial glasses near their measured densities. So fast a quench leaves more disorder than a real glass has, and the composition may really crystallise or unmix.", "cell": "Number 6 of 6. One cell's values scatter about the glass's.", "atoms_in_the_cell": {"Ge": 26, "Se": 37, "Si": 18, "Te": 19}, "structure": {"method": "A learned potential's quench, last relaxed in r²SCAN+rVV10 by our DFT code.", "cubic_cell_side_angstrom": 14.406, "positions_angstrom": {"Ge": [[13.27, 8.44, 9.06], [3.53, 9.97, 11.93], [6.77, 11.95, 10.93], [11.71, 10.2, 1.68], [1.27, 9.0, 8.05], [0.86, 6.58, 4.92], [10.02, 7.38, 7.97], [4.52, 10.5, 5.44], [5.45, 12.83, 5.25], [2.04, 10.14, 5.88], [3.0, 3.65, 9.32], [11.18, 12.79, 12.52], [1.93, 11.46, 0.75], [4.12, 7.78, 2.9], [0.16, 12.92, 1.61], [11.3, 5.51, 6.91], [2.81, 9.16, 1.27], [10.1, 9.68, 7.06], [4.08, 3.39, 13.36], [3.22, 1.2, 0.23], [12.25, 4.54, 4.34], [0.83, 0.6, 0.38], [13.9, 12.48, 3.94], [12.73, 10.16, 4.03], [2.44, 5.97, 10.56], [3.82, 13.11, 0.33]], "Se": [[11.99, 4.69, 11.99], [7.48, 3.74, 1.47], [13.82, 2.09, 1.58], [5.21, 6.26, 1.38], [3.22, 7.43, 8.47], [3.77, 2.76, 7.13], [0.69, 2.74, 9.6], [5.11, 13.25, 7.76], [11.69, 13.56, 8.97], [13.1, 8.7, 0.41], [0.04, 0.62, 12.49], [11.72, 7.72, 4.24], [5.75, 12.35, 1.53], [10.43, 2.1, 14.0], [1.01, 2.34, 5.08], [8.74, 0.02, 2.03], [5.66, 9.39, 3.62], [12.47, 2.33, 7.35], [1.64, 3.99, 13.09], [11.72, 10.53, 11.7], [7.66, 6.88, 7.76], [3.32, 6.47, 4.67], [10.65, 5.8, 0.82], [4.85, 9.37, 14.15], [8.78, 9.93, 5.1], [10.43, 3.18, 3.44], [6.44, 3.78, 9.55], [5.84, 9.31, 10.73], [8.48, 4.95, 12.31], [1.92, 7.42, 14.28], [8.32, 6.34, 3.84], [7.45, 3.54, 6.16], [8.66, 14.3, 6.58], [10.04, 4.11, 8.9], [5.89, 9.53, 7.15], [10.27, 7.65, 10.36], [6.75, 1.03, 13.74]], "Si": [[9.31, 4.83, 2.39], [8.44, 1.84, 0.68], [4.52, 9.36, 8.89], [10.17, 5.44, 10.84], [7.37, 13.51, 0.42], [5.97, 2.57, 7.64], [1.03, 3.06, 2.89], [1.41, 2.24, 11.67], [9.59, 8.26, 3.73], [1.33, 12.46, 5.51], [10.33, 4.33, 13.51], [13.51, 9.66, 12.79], [13.16, 2.43, 5.16], [7.92, 4.68, 8.07], [4.17, 7.17, 13.97], [12.81, 0.1, 7.22], [9.44, 13.43, 8.53], [6.76, 0.35, 7.92]], "Te": [[4.85, 6.0, 11.85], [0.79, 13.79, 7.61], [0.77, 9.09, 3.73], [4.31, 12.65, 12.12], [3.09, 13.6, 4.13], [13.59, 5.94, 8.14], [12.4, 10.78, 6.61], [7.97, 0.28, 10.2], [8.96, 11.0, 9.03], [12.12, 14.32, 4.74], [14.32, 7.72, 11.42], [8.54, 11.86, 13.23], [0.92, 11.44, 12.74], [9.24, 9.41, 1.51], [3.47, 2.72, 2.37], [14.4, 5.34, 2.58], [11.99, 12.66, 0.81], [2.65, 11.04, 9.13], [3.89, 1.79, 11.08]]}}, "density": {"method": "The volume that VASP's r²SCAN+rVV10 gave after the learned potential's quench.", "known_error": "It was about 4% under the measured density in 32 chalcogenide glasses and films.", "g_per_cm3": 4.3}, "thermal_conductivity": {"method": "Calculated by the harmonic theory of Allen and Feldman, in r²SCAN+rVV10 without spin, by our plane-wave PAW DFT code. That relaxed the cell's atoms again at its volume, to 0.003 eV/Å, and found its force constants by perturbation theory, at 300 eV and Γ. They were interpolated to 4×4×4 wavevectors, with the long-ranged forces of the Born charges. A mode's diffusivity sums its couplings to the others by the heat flux, and we gave that sum's delta function a Gaussian's standard deviation of 0.43 meV, which is four spacings of the lower half of the modes. The modes have Bose–Einstein statistics, and the structure is frozen at every temperature. Anharmonicity, the long free paths of sound waves, any electrons' heat and a film's interfaces are left out.", "known_error": "It usually reads low, and it failed its check on changes. For about 35 chalcogenide glasses and films at room temperature, it gave a median of about 0.75 of the measured value, and 0.6 to 1.15 for eight in ten. Most bulk selenides read about 0.7, as did Ge₂Sb₂Te₅, the best-measured film, while one laboratory's films and two Te-rich glasses mostly read high. It followed the changes among bulk Ge–Ga–Se glasses, but among like tellurides it did worse than assuming none. Other temperatures are unchecked, and many such glasses soften or crystallise below 600 K.", "at_300_k_w_per_m_k": 0.156, "along_x_y_and_z_at_300_k_w_per_m_k": [0.136, 0.167, 0.163], "by_temperature_w_per_m_k": {"100 K": 0.141, "150 K": 0.149, "200 K": 0.153, "250 K": 0.155, "300 K": 0.156, "400 K": 0.157, "500 K": 0.158, "600 K": 0.158}}, "dielectric_response": {"method": "Perturbation theory in r²SCAN+rVV10 by our DFT code, on one shifted k-point, with the ions' part from the harmonic modes at Γ. One soft mode can dominate that part in a cell.", "known_error": "These weren't checked against measurements, and defect levels in a quenched cell's gap can inflate them. In 99 chalcogenide cells the electronic constant was a median 6% above that of a method in VASP, and the static one 9%. In this cell, the program warned that the k-points may be too few for this response.", "electronic_dielectric_constant": 9.13, "static_dielectric_constant": 17.0, "mean_born_charges_e": {"Ge": 1.67, "Se": -1.56, "Si": 2.24, "Te": -1.38}}, "run_times": ["r²SCAN+rVV10 relaxation, perturbation theory with a field and Allen–Feldman sums in our DFT code (100 atoms): 965 s on 16 vCPUs (AMD EPYC)."]}